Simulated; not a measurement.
{"formula": "La2Al2Sn", "space_group": "Cmcm", "property": "relaxed structure and formation energy", "method": {"name": "r²SCAN", "program": "dft", "known_error": "On alloys and other crystals with few anions or none in our tests, it missed measured formation enthalpies by 0.05 eV per atom and volumes by 1.5% on average. Its competing phases and elements may have used any of our builds. Put on one zero, their energies agreed within 0.13 meV per atom in nine of ten, but about one magnetic run in fifty ended in another state."}, "notes": ["A learned potential took the relaxation's first steps, and DFT finished it. No distortion of lower symmetry was looked for, except any that an order of spins or orbitals brings, so the crystal may be unstable against one.", "The values with spin–orbit coupling rest on a further run, with no atom moved and the spins started along c. All the others leave it out.", "The hull is built from a list of measured and predicted phases of these elements, in the same method. Most of those were relaxed by a learned potential and then loosely by DFT, which in a few left the potential's cell as it was.", "The states at the Fermi level are averaged over about 0.1 eV.", "A label such as La1 counts that element's sites, in the structure's order.", "The formation energy is relative to double hcp La, fcc Al and grey Sn.", "Our list of phases has no other structure of this formula, so none was compared.", "r²SCAN puts grey tin, the reference for Sn, about 0.1 eV per atom too far below white tin, the metal (against the real difference in Mehl et al., arXiv:2010.07168). So a metal's formation energy can be about 0.1 eV too high for each Sn atom, as our fit to measured intermetallics also finds, with a wide scatter. That changes its energy above the hull only where elemental Sn is a competing phase.", "r²SCAN can give a metal moments that are too large, or that the real one lacks, and can choose the wrong order."], "caution": "Some of these results are doubtful; see the notes after them.", "structure": {"cell": {"a": 4.445, "b": 27.648, "c": 4.58}, "sites": [["La", "4c", 0, 0.07, 0.25], ["La", "4c", 0, 0.7037, 0.25], ["Al", "4c", 0, 0.3859, 0.25], ["Al", "4c", 0, 0.4778, 0.25], ["Sn", "4c", 0, 0.8283, 0.25]], "relaxed_in": "r²SCAN", "before_relaxation": {"source": "a calculated one, made by putting other elements into a structure from the Materials Project or the Crystallography Open Database and relaxing it with the learned potential PET-OMat", "space_group": "Cmcm", "cell": {"a": 4.437, "b": 27.502, "c": 4.592}, "sites": [["La", "4c", 0, 0.0709, 0.25], ["La", "4c", 0, 0.7023, 0.25], ["Al", "4c", 0, 0.3854, 0.25], ["Al", "4c", 0, 0.478, 0.25], ["Sn", "4c", 0, 0.827, 0.25]]}}, "values": {"formation_energy_eV_per_atom": -0.693, "energy_above_hull_meV_per_atom": 3, "cohesive_energy_eV_per_atom": 4.35, "band_gap_eV": 0.0, "states_at_fermi_level_per_eV_per_atom": 0.43, "unenhanced_sommerfeld_coefficient_mJ_per_K2_per_mol_of_atoms": 1.02, "density_g_per_cm3": 5.32, "volume_Å3_per_atom": 28.14, "magnetic_order": "antiferromagnetic", "kind_of_order_is_decided_in_this_method": false, "net_moment_μB_per_formula_unit": 0.0, "formation_energy_with_spin_orbit_eV_per_atom": -0.695, "band_gap_with_spin_orbit_eV": 0.0, "states_at_fermi_level_with_spin_orbit_per_eV_per_atom": 0.43, "dimensions_of_bonding": 3, "is_polar": false, "nearest_neighbours_Å": {"Al–Al": 2.54, "Al–Sn": 2.73, "La–Sn": 3.31, "La–Al": 3.37}, "neighbours": {"La1": "10 Al (2 at 3.38, 4 at 3.42 and 4 at 3.45 Å) and 2 Sn at 3.63 Å", "La2": "5 Sn (4 at 3.31 and 1 at 3.44 Å), 2 Al at 3.37 Å and 4 La at 4.09 Å", "Al1": "1 Al at 2.54 Å, 2 Sn at 2.73 Å and 6 La (2 at 3.37 and 4 at 3.42 Å)", "Al2": "3 Al (1 at 2.54 and 2 at 2.60 Å) and 6 La (2 at 3.38 and 4 at 3.45 Å)", "Sn": "2 Al at 2.73 Å (109° apart) and 7 La (4 at 3.31, 1 at 3.44 and 2 at 3.63 Å)"}, "lowest_mixture_of_other_formulas": [{"formula": "La3Al2Sn2", "space_group": "Immm", "share_of_atoms": 0.7, "formation_energy_eV_per_atom": -0.762, "structure_is_from": "Alexandria"}, {"formula": "LaAl2", "space_group": "Fd-3m", "share_of_atoms": 0.3, "formation_energy_eV_per_atom": -0.541, "structure_is_from": "the Materials Project"}], "energy_above_that_mixture_meV_per_atom": 3}, "notes_on_the_results": {"notes": ["The relaxed crystal is itself among the listed phases, one built by analogy with a form of La₂Al₂Ge.", "The magnetic order is undecided, since the lowest states are too close to rank with confidence."]}, "run_times": {"relaxation_and_ground_state": ["The learned potential PET-MAD, first guess at the structure, which DFT may not use (10 atoms): 10 s on 4 vCPUs (AMD EPYC).", "r²SCAN single point, 6 runs (10 atoms): from 10 s (120 k-points, light settings) to 32 s (120 k-points, spin-polarised, light settings) on 4 vCPUs (AMD EPYC), summing to 2.0 min.", "r²SCAN single point, 10 runs (spin-polarised): from 9 s (10 atoms, 200 k-points, light settings) to 42 s (20 atoms, 216 k-points) on 16 vCPUs (AMD EPYC), summing to 3.9 min.", "r²SCAN relaxation (10 atoms, 160 k-points, spin-polarised, 5 steps): 24 s on 16 vCPUs (AMD EPYC).", "r²SCAN single point with band energies (20 atoms, 216 k-points, bands at 111 k-points, spin-polarised): 2.0 min on 16 vCPUs (AMD EPYC).", "r²SCAN single point with density of states (20 atoms, 50 k-points, 400-point k-mesh for the density of states, spin-polarised): 45 s on 16 vCPUs (AMD EPYC).", "r²SCAN+SOC single point with density of states (20 atoms, 50 k-points, 400-point k-mesh for the density of states): 3.2 min on 16 vCPUs (AMD EPYC).", "Together these used 2.9 vCPU-hours."]}}